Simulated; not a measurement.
{"film": "amorphous Ga–Zn oxide (Ga:Zn = 1:1)", "defect": "one added H", "method": "Plane-wave PAW DFT in VASP 6.6.1, with the potentials In_d, Ga_d_GW, Zn, O and H, at 450 eV, in a periodic amorphous cell of about 72 metal atoms, made self-consistent at the one k-point (¼, ¼, ¼). Each run begins with a rough one in PBEsol, which in a charged cell gives a BRMIX warning, as it starts from neutral atoms. Every run is a single point at a structure that r²SCAN relaxed in our DFT code, in a cell that a learned potential had quenched. A defect's structure is a minimum from a search about one site. It needn't be the lowest there, nor its charge the stable one. The cell has one defect for about 100 O, and a uniform background cancels any charge. Its O are matched to the perfect film's by the least movement, which also names any vacant site, and a distance from the defect is from the nearest of that site and its H. r²SCAN and LAK are meta-GGAs, and HSE06 is a screened hybrid. A shift is a core electron's binding energy, as XPS sees it, less its element's mean in the perfect cell. An initial-state shift has no hole, and is that of the depth of r²SCAN's 1s level, for the metals too. A shift with the hole comes from the cost in total energy of taking an electron from one atom's O 1s, In 3d, Ga 2p or Zn 2p shell and out of the cell, while the valence electrons relax, without spin, and the atoms and the other core electrons are held. That cost less the 1s level's depth is set against its mean over eight O, or two atoms of that metal, drawn at random from the perfect cell, and the difference is added to the initial-state shift. A defect's cell is aligned with the perfect one on the levels of the half of the atoms that lie furthest from the defect. The atoms described are any hydroxyl's O, the nearest metal to any H on metal and, where electrons are trapped, the nearby metal or pair of metals whose spheres gain most s electrons in r²SCAN. Beside an H, those must also match the metals that hold the electrons in our DFT code. If that leaves no O or no metal, the most changed one is added, which is that within 4 Å whose 1s level the defect moves most, up or down. In, Ga and Zn count as bonded to O within 2.65, 2.35 and 2.5 Å, and to H within 2.45, 2.2 and 2.25, and H to O within 1.3.", "film's_making": "The film is modelled by 8 cubic, periodic and stoichiometric cells of 162 atoms, with no surface and no hydrogen of their own. A learned potential cooled each from a melt, at 10 K/ps from 1,900 to 700 K, at no pressure. r²SCAN relaxed the cells to zero pressure, though a cube keeps a shear stress of about 1 GPa, and aged them: it put a vacancy (neutral, and +2) or a proton at each O, or a hydride beside each metal atom, relaxed, undid that and relaxed again, and kept any form that was over 0.04 eV lower with no O–O or metal–metal bond. A wider search can still find lower ones. A sputtered or ALD film isn't made so, and its structure may differ.", "known_errors": "An initial-state shift can have the wrong sign beside a defect: in our first 450 or so defects, r²SCAN's hole added 0.4 to 1.0 eV at a hydroxyl, and took 0.3 to 1.0 eV from a metal with trapped electrons, 0.2 ± 0.1 from a hydride's metal and 0.1 ± 0.2 from an O beside a vacancy. Beside a charged defect that was alone, with no free carriers, the shifts would be roughly 0.2 eV higher for each positive charge and lower for each negative one, which can be 100% of them, and that isn't added. The few drawn atoms leave the zero of the shifts with a hole unsure by about 0.04 eV, or 8% of a shift of 0.5 eV. In five defects' cells, a cutoff of 600 eV or four k-points moved r²SCAN's shifts by at most 0.01 eV, or 2% of their mean size. Between gases, such shifts were within about 5% of those of PySCF with all electrons, though each metal had only two or three gases. No larger cell was tried, and no second code has repeated a film.", "lab_check": "Against hydroxyls' measured O 1s shifts in eight crystalline hydroxides and oxyhydroxides, r²SCAN's were 14% (0.16 eV) off on average, mostly too small, which passes our bar of 25%. LAK's and HSE06's were 12% off. In amorphous InGaZnO₄, ZnGa₂O₄ and ZnAl₂O₄, seven separations of O 1s from a metal's line, less the same in that metal's own oxide, were 92% (0.23 eV) off in r²SCAN, which misses that bar, though the sources themselves scatter by 0.1 to 0.3 eV. The shifts of metal–metal bonds in GaSe and InSe had the right sign and were 33% too small, but are too few for a test. No shift at a vacancy or a hydride was checked.", "series": "XPS shifts: added H atoms in amorphous Ga–Zn oxide (Ga:Zn = 1:1)", "cell": {"name": "cell 5, site 79", "atoms_with_no_defect": "Ga36 Zn36 O90", "side_Å": 12.7, "film's_density_g/cm³": 5.17}, "charge": "−1", "hydrogen_is": "H on metal", "atoms_within_4_Å_of_the_defect_or_described_below,_by_their_numbers_in_this_cell,_xyz_in_Å": "H 162: 0.00 0.00 0.00; Zn 64: 0.27 1.09 1.16; Zn 57: 0.81 -1.04 -1.06; O 84: -2.49 -0.38 0.13; O 79: -0.09 1.69 -1.97; O 87: 1.91 0.12 1.97; O 149: 0.13 -2.80 -0.61; O 72: -0.55 -1.39 2.45; O 114: 2.72 -0.67 -0.96; O 94: 0.89 2.81 0.44; O 82: 0.25 -0.97 -2.97; Ga 16: -2.31 -1.15 1.82; Ga 32: -1.95 1.78 -1.82; O 146: -0.55 2.03 2.70; Ga 9: 1.08 -1.03 3.15; Ga 15: 0.68 0.74 -3.41; O 145: -2.53 2.48 -0.24; Ga 20: -1.64 -3.26 -0.61; Ga 10: 0.91 3.33 -1.71; Ga 22: -3.56 -1.02 -1.21; Zn 67: -3.65 1.18 0.67; O 147: -2.31 -2.99 1.11; Zn 41: 3.49 1.01 -1.62; O 86: -3.17 0.43 -2.37; O 143: -2.55 -2.37 -1.96", "about_this_form": ["This form came from a search for H on metal, which usually isn't the lowest at this charge: in r²SCAN a hydroxyl beside a metal–metal bond is often lower.", "The film doesn't go back once this defect is undone, so its changes include a lasting rearrangement."], "atoms": [{"line": "O 1s of atom 147", "is": "the most changed O within 4 Å", "neighbours_(and_how_many_O_each_metal_has)": "Ga at 1.86 Å (4 O), Ga at 1.98 Å (5 O), Zn at 2.01 Å (4 O), Zn at 2.18 Å (5 O)", "from_the_defect_Å": 3.94, "in_the_perfect_film": "Ga at 1.90 Å (4 O), Ga at 2.00 Å (5 O), Zn at 2.05 Å (4 O), Zn at 2.06 Å (4 O)", "moved_from_there_Å": 0.29, "initial-state_shift_in_r²SCAN_eV": 0.01, "of_which_the_change_from_the_perfect_film_eV": -0.35, "shift_with_the_hole_eV": {"r²SCAN": -0.04, "LAK": -0.07, "HSE06": -0.05}}, {"line": "Zn 2p of atom 64", "is": "the nearest metal to an H on metal", "neighbours": "O at 1.97, 1.98 and 2.06 Å; H at 1.62 Å; nearest metal Ga at 3.02 Å", "from_the_defect_Å": 1.62, "in_the_perfect_film": "O at 1.95, 1.98, 1.99 and 2.01 Å; nearest metal Ga at 2.85 Å", "moved_from_there_Å": 0.4, "initial-state_shift_in_r²SCAN_eV": 0.36, "of_which_the_change_from_the_perfect_film_eV": 0.34, "shift_with_the_hole_eV": {"r²SCAN": 0.11, "LAK": 0.09, "HSE06": 0.07}}], "other_atoms_within_4_Å": {"columns": "the atom (and its neighbours), its distance from the defect in Å, its initial-state shift in r²SCAN, and the change in that from the perfect film, in eV", "rows": ["Zn 57 (3 O and 1 H, was 4 O) 1.69 0.05 0.15", "O 84 (Ga2Zn) 2.52 -0.65 -0.12", "O 79 (Ga3) 2.60 0.45 -0.21", "O 87 (Ga2Zn) 2.74 0.18 0.33", "O 149 (Ga2Zn) 2.86 -0.03 0.00", "O 72 (Ga2Zn) 2.87 -0.16 0.08", "O 114 (GaZn2) 2.97 -0.26 0.06", "O 94 (Ga2Zn2) 2.98 0.17 0.01", "O 82 (GaZn2) 3.14 -0.14 -0.29", "Ga 16 (5 O) 3.16 0.02 0.01", "Ga 32 (4 O) 3.21 0.29 0.05", "O 146 (GaZn2) 3.42 -0.14 0.23", "Ga 9 (4 O, was 5 O) 3.49 -0.22 -0.02", "Ga 15 (4 O) 3.55 0.06 -0.13", "O 145 (Ga2Zn) 3.55 0.16 0.07", "Ga 20 (4 O) 3.70 0.00 -0.07", "Ga 10 (5 O) 3.85 0.18 0.03", "Ga 22 (4 O) 3.89 -0.10 0.00", "Zn 67 (4 O) 3.90 -0.19 0.00", "Zn 41 (5 O, was 4 O) 3.97 -0.12 0.04", "O 86 (Ga3) 3.98 0.46 0.08", "O 143 (Ga2Zn) 4.00 0.14 0.06"]}, "initial-state_shifts_in_r²SCAN_of_the_cell's_90_O": {"mean_change_from_the_perfect_film_of_the_13_within_4_Å_eV": 0.0, "greatest_eV": {"here": 1.26, "at_the_same_sites_in_the_perfect_film": 1.25}, "number_over_+0.8_eV": {"here": 1, "at_the_same_sites_in_the_perfect_film": 1}}, "rough_addition_to_the_shifts_beside_the_defect_if_it_were_alone,_with_no_background_or_free_carriers,_as_a_point_charge_in_the_film's_calculated_static_permittivity_eV": -0.24, "mean_seconds_for_one_hole_on_16_vCPUs,_with_the_last_two_starting_from_r²SCAN's_orbitals": {"the start in PBEsol": 248, "r²SCAN": 336, "LAK": 379, "HSE06": 2744}, "run_times": ["r²SCAN ground state, with core levels and field gradients, in VASP, 2 runs (162 to 163 atoms): 593 to 818 s each on 16 vCPUs (AMD EPYC).", "single points with a core hole in r²SCAN, then LAK, then HSE06, in VASP, 2 runs (163 atoms): 3,382 to 4,038 s each on 16 vCPUs (AMD EPYC, Intel Xeon).", "LAK ground state, with core levels and field gradients, in VASP (163 atoms): 668 s on 16 vCPUs (Intel Xeon).", "HSE06 ground state, with core levels and field gradients, in VASP (163 atoms): 2,606 s on 16 vCPUs (AMD EPYC)."]}